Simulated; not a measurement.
{"formula": "LaRhTe", "space_group": "F-43m", "property": "effective masses", "method": {"name": "r²SCAN+rVV10 without spin–orbit coupling or phonons, as the bare bands' conductivity masses, averaged over each edge's carriers at 300 K", "program": "The DFT code and BoltzTraP2 26.3.1", "known_error": "We have no test on the edges of a gap that may lie between d levels, whose masses depend strongly on the functional."}, "notes": ["The distance to the next band is the least at one k-point, among the states within 0.1 eV of the edge.", "Spin–orbit coupling on its heavy atoms can change the masses markedly.", "Spin–orbit coupling splits a degenerate valence top, and in our tests on nine cubic crystals made the holes' density-of-states mass 1.8 times lighter.", "Coordinates of k are in the reciprocal axes of the conventional cell.", "The remaining notes are on the crystal's structure and ground state.", "Without spin–orbit coupling, a narrow gap in r²SCAN+rVV10 of a compound of Sb, Te, Hg or Tl can be too wide as well as too narrow."], "caution": "The crystal's structure or ground state is in some doubt; see the notes after the results.", "values": {"electron_mass_mₑ": 0.4, "electron_density_of_states_mass_mₑ": 1.6, "effective_density_of_conduction_states_at_300_K_per_cm3": 5.2e+19, "conduction_bottom_at": "near k = (0.44, 0, 0)", "distance_to_the_next_conduction_band_eV": 0.91, "hole_mass_mₑ": 0.33, "hole_density_of_states_mass_mₑ": 1.0, "effective_density_of_valence_states_at_300_K_per_cm3": 2.5e+19, "valence_top_at": "Γ", "distance_to_the_next_valence_band_eV": 0.0}, "structure": {"cell": {"a": 6.71}, "sites": [["La", "4a", 0, 0, 0], ["Rh", "4c", 0.25, 0.25, 0.25], ["Te", "4b", 0.5, 0.5, 0.5]], "relaxed_in": "r²SCAN+rVV10", "starting_structure": "a calculated one from the Alexandria database"}, "ground_state": {"method": "r²SCAN+rVV10", "program": "dft", "energy_above_hull_meV_per_atom": 40, "magnetic_order": "none"}, "notes_on_the_results": {"notes": ["Three bands meet at the valence top, to within 5 meV.", "The remaining notes are on the crystal's structure and ground state.", "Another structure of this formula, one from Alexandria in space group P-6m2, lies 18 meV per atom below the crystal."]}, "run_times": {"this_property": ["r²SCAN+rVV10 single point with band energies, 7 runs (3 atoms, 7×7×7 k-mesh): from 5 s (bands at 1 k-point) to 11 s (bands at 320 k-points) on 4 vCPUs (AMD EPYC), summing to 56 s.", "BoltzTraP2, band interpolation and Boltzmann transport (3 atoms, 7 bands, 548 irreducible k-points): 38 s on 4 vCPUs (AMD EPYC).", "Together these used 6.3 vCPU-minutes."]}}